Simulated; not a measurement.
{"material": "amorphous SiO₂/largely crystalline HfO₂ with an oxide layer of 50% Ba and 50% Nb", "family": "dipole layers between amorphous silica and largely crystalline hafnia", "design": {"dopant": "Ba", "codopant": "Nb", "share": 50}, "added_cations_1e14_per_cm2": {"Ba": 3.63, "Nb": 3.63}, "method": "Learned potentials made this structure. NEP89 quenched the two films, and PET-MAD relaxed them, and then, with every mass set to 25 u, melted the middle of the stack at 5000 K, held it at 3200 K for 4.5 ps, cooled it to 1400 K in 9 ps and then to 100 K, and relaxed it. r²SCAN at 500 eV (PAW, Γ point, dipole correction) then relaxed it for up to 12 steps, towards 0.12 eV/Å. Atoms tagged 0 stayed where the potentials put them, and those tagged 2 moved as one body. The undoped stacks' and crystalline oxides' values were calculated beforehand in the DFT code, with the same PAW files. A threshold shift is the vacuum step of a blank, which is the same stack with a layer of HfO₂, less this stack's.", "check_against_measurements": "This method missed its check: for six elements, differences between mean shifts were 0.32 V off, where 0.25 was allowed and predicting no change gives 0.44. That supports a large change's direction, and not its size. The other quantities are unchecked. No measured shift was compared for Ba. No measured shift was compared for Nb.", "limits": "There is no silicon channel, gate metal or fixed charge, and the layer was put at the interface by hand. The potentials have no explicit long-range electrostatics. PET-MAD's energies favour large dipoles more than r²SCAN's do, so it probably exaggerates differences between layers. The slab's free faces can set its gap. The melt's height is fixed by an assumed volume for each oxide, which the added thickness mostly repeats.", "note": "This is one small glass. Its step scatters from glass to glass by 0.6 to 1.2 V, depending on the layer, so only the mean of many is a prediction. A state's shares are as the DFT code divides it among the atoms, and another division would give other shares.", "zero_of_the_shifts": "The blank only adds HfO₂ to HfO₂, which should shift nothing, yet its vacuum step lies 0.26 ± 0.05 V from that of the stack with no layer, for an unknown cause. So the zero of these shifts is unsure by about that much, and those from the blank were mostly more negative than the measured ones.", "threshold_shift_of_all_cells_V": {"mean": -0.804, "standard_error": 0.074, "cells": 128, "mean_from_the_stack_with_no_layer": -0.539}, "r2SCAN": {"vacuum_step_hafnia_less_silica_eV": -0.264, "slab_gap_eV": 3.572, "highest_filled_state_shares": {"O": 0.95, "Si": 0.0, "Hf": 0.05, "Ba": 0.0, "Nb": 0.0}, "lowest_empty_state_shares": {"O": 0.32, "Si": 0.0, "Hf": 0.06, "Ba": 0.0, "Nb": 0.62}, "threshold_shift_V": -1.558, "largest_force_left_eV_per_angstrom": 0.068, "dopants": {"Ba": {"effective_coordination_number": 5.26, "oxygen_bond_angstrom": 2.667, "share_of_its_oxygens_on_Si": 0.58, "share_of_its_oxygens_on_Hf": 0.32}, "Nb": {"effective_coordination_number": 4.85, "oxygen_bond_angstrom": 1.927, "share_of_its_oxygens_on_Si": 0.3, "share_of_its_oxygens_on_Hf": 0.55}}, "Si_O_Si_bridges": 43, "oxygens_on_one_Si": 10, "O_O_bonds": 0}, "structure_from_the_learned_potentials": {"cell_angstrom": [10.5, 10.5, 30.0], "elements": "O O Si O O O O O O Si Si Si Si O O Si O Si O O O Si Si O O Si O O Si O O O O Si O Si Si O O Si O O O O O O O O Si O O O Si O O O O Si Si Si Si O Si Si O O O O O Si O O Hf O O Hf O Hf Hf O O O Hf Hf O O Hf O Hf O Hf O O O Hf O Hf O O O O O Hf O O O O O O O O O O O O O O O O Hf O O Hf Hf O O O Hf O O Hf Hf O O O Hf O O Hf Hf O Hf Hf Hf O Ba Nb Ba O O Nb O O O Ba O O O Ba O Nb O Nb O O O", "tags": "1100100101001000111011101110101010011110011010010110010101100001001110102121212121212111222222121111122122221112111121111112112222112222122121221111111111111111111111", "positions_angstrom": [[10.452, 3.86, 12.656], [1.909, 10.269, 12.056], [0.344, 5.976, 6.342], [9.718, 9.804, 5.531], [4.364, 3.313, 14.671], [4.152, 6.838, 8.029], [7.251, 0.693, 5.415], [8.658, 4.795, 11.03], [0.529, 8.757, 7.649], [5.288, 9.909, 10.794], [0.458, 9.596, 9.021], [3.5, 6.407, 6.602], [5.688, 4.378, 14.71], [6.832, 5.11, 6.892], [0.654, 3.058, 8.074], [5.507, 4.121, 6.76], [6.612, 10.335, 9.916], [9.083, 8.687, 11.314], [7.952, 6.129, 8.98], [6.113, 8.684, 8.035], [1.923, 1.994, 10.388], [5.165, 4.186, 9.862], [7.671, 5.954, 10.515], [4.323, 5.068, 6.145], [0.027, 8.228, 11.937], [1.557, 8.734, 11.574], [4.108, 0.699, 14.806], [5.189, 3.599, 8.268], [0.629, 2.074, 9.397], [5.562, 2.706, 5.888], [8.358, 9.666, 12.344], [8.28, 10.356, 7.618], [5.698, 1.783, 13.009], [6.818, 10.139, 8.301], [4.544, 0.043, 5.499], [2.743, 1.05, 11.468], [4.298, 1.924, 13.817], [4.124, 0.549, 10.778], [9.539, 9.308, 9.858], [5.759, 1.071, 6.052], [3.595, 9.379, 7.649], [4.574, 8.591, 10.056], [5.98, 3.034, 10.708], [9.48, 6.137, 7.272], [3.737, 4.578, 10.408], [8.721, 3.647, 7.622], [3.735, 7.748, 5.64], [1.614, 8.942, 9.937], [0.486, 8.895, 6.015], [9.904, 2.577, 10.34], [8.032, 7.373, 11.219], [1.92, 6.02, 6.82], [4.563, 8.34, 8.453], [8.065, 2.654, 12.345], [1.916, 9.595, 5.57], [6.093, 5.534, 10.443], [0.292, 7.362, 5.446], [3.492, 0.181, 16.219], [6.475, 2.971, 12.242], [8.717, 0.44, 6.147], [3.476, 9.358, 6.021], [0.119, 4.393, 5.863], [10.071, 3.192, 6.857], [9.328, 3.415, 11.644], [9.642, 1.796, 6.145], [0.574, 0.648, 8.645], [2.455, 7.511, 12.027], [3.096, 2.018, 12.724], [6.125, 4.368, 13.072], [8.234, 5.179, 7.759], [5.664, 9.388, 12.251], [5.866, 0.78, 7.648], [6.663, 5.911, 23.058], [6.598, 7.187, 17.048], [4.914, 7.024, 22.767], [6.652, 6.873, 19.239], [6.661, 4.538, 24.53], [4.92, 4.255, 20.462], [1.415, 3.247, 24.158], [6.616, 5.633, 20.916], [3.165, 4.538, 24.529], [4.918, 8.062, 18.93], [8.414, 8.497, 24.154], [4.937, 9.458, 20.461], [1.416, 9.752, 22.572], [10.142, 0.374, 20.874], [8.432, 4.248, 20.432], [3.21, 3.039, 20.733], [3.162, 5.911, 23.056], [3.163, 9.788, 24.53], [10.164, 0.664, 23.054], [10.164, 4.54, 24.531], [3.164, 2.097, 24.585], [6.664, 7.347, 24.583], [1.366, 9.449, 20.426], [1.415, 4.502, 22.575], [8.567, 7.849, 16.57], [10.229, 5.61, 20.846], [10.34, 1.798, 17.09], [4.94, 0.406, 19.079], [1.425, 8.055, 18.882], [8.412, 4.502, 22.576], [8.414, 3.247, 24.158], [10.118, 8.327, 20.569], [10.164, 2.099, 24.582], [3.163, 7.346, 24.581], [4.914, 1.776, 22.768], [10.164, 7.35, 24.582], [7.211, 0.096, 14.899], [1.504, 5.522, 18.87], [8.344, 2.858, 18.887], [8.412, 9.752, 22.57], [6.695, 0.395, 20.94], [6.722, 8.358, 20.648], [4.865, 2.84, 18.893], [3.157, 8.397, 20.692], [8.413, 7.026, 22.767], [1.666, 2.843, 18.87], [4.909, 5.55, 18.919], [6.664, 1.674, 19.356], [3.166, 5.635, 20.881], [6.653, 3.11, 20.75], [10.119, 1.653, 19.157], [6.663, 0.661, 23.058], [3.388, 6.858, 17.026], [3.163, 0.417, 20.884], [10.163, 9.79, 24.524], [1.415, 8.497, 24.155], [4.913, 9.749, 22.573], [1.415, 1.778, 22.768], [8.447, 9.496, 20.405], [1.463, 4.239, 20.442], [4.915, 4.5, 22.573], [6.664, 2.097, 24.584], [6.664, 9.788, 24.529], [4.914, 8.495, 24.157], [10.214, 3.112, 20.567], [8.413, 1.778, 22.767], [3.163, 0.661, 23.059], [10.239, 6.806, 19.075], [1.413, 7.027, 22.766], [3.153, 6.959, 19.191], [10.163, 5.912, 23.059], [4.915, 3.246, 24.156], [6.875, 3.875, 15.599], [4.782, 6.828, 12.45], [0.259, 0.36, 15.955], [3.263, 4.213, 16.97], [1.45, 0.387, 19.011], [10.333, 1.136, 14.439], [4.919, 7.653, 16.281], [4.413, 9.453, 16.71], [3.312, 1.422, 17.242], [9.594, 9.508, 16.396], [1.503, 5.247, 11.045], [5.369, 8.28, 14.564], [4.942, 5.754, 15.112], [8.033, 7.874, 14.611], [9.243, 3.45, 15.207], [8.369, 0.405, 18.961], [7.061, 9.288, 13.794], [2.012, 10.116, 15.864], [3.175, 1.596, 19.3], [8.361, 5.644, 19.027], [8.404, 8.143, 18.684], [9.931, 6.594, 17.02]]}, "structure_after_r2SCAN": {"cell_angstrom": [10.5, 10.5, 30.0], "elements": "O O Si O O O O O O Si Si Si Si O O Si O Si O O O Si Si O O Si O O Si O O O O Si O Si Si O O Si O O O O O O O O Si O O O Si O O O O Si Si Si Si O Si Si O O O O O Si O O Hf O O Hf O Hf Hf O O O Hf Hf O O Hf O Hf O Hf O O O Hf O Hf O O O O O Hf O O O O O O O O O O O O O O O O Hf O O Hf Hf O O O Hf O O Hf Hf O O O Hf O O Hf Hf O Hf Hf Hf O Ba Nb Ba O O Nb O O O Ba O O O Ba O Nb O Nb O O O", "tags": "1100100101001000111011101110101010011110011010010110010101100001001110102121212121212111222222121111122122221112111121111112112222112222122121221111111111111111111111", "positions_angstrom": [[10.5, 3.769, 12.701], [1.918, 10.225, 12.043], [0.344, 5.976, 6.342], [9.718, 9.804, 5.531], [4.487, 3.154, 14.606], [4.152, 6.838, 8.029], [7.251, 0.693, 5.415], [8.69, 4.777, 11.137], [0.529, 8.757, 7.649], [5.322, 9.855, 10.812], [0.458, 9.596, 9.021], [3.5, 6.407, 6.602], [5.781, 4.251, 14.627], [6.832, 5.11, 6.892], [0.654, 3.058, 8.074], [5.507, 4.121, 6.76], [6.624, 10.317, 9.916], [9.106, 8.66, 11.314], [8.024, 6.053, 9.036], [6.113, 8.684, 8.035], [1.958, 1.947, 10.386], [5.19, 4.15, 9.871], [7.701, 5.908, 10.566], [4.323, 5.068, 6.145], [0.054, 8.174, 11.906], [1.577, 8.698, 11.547], [4.313, 0.504, 14.698], [5.189, 3.599, 8.268], [0.668, 2.071, 9.395], [5.562, 2.706, 5.888], [8.391, 9.649, 12.332], [8.28, 10.356, 7.618], [5.781, 1.656, 12.897], [6.818, 10.139, 8.301], [4.544, 0.043, 5.499], [2.77, 0.991, 11.462], [4.412, 1.77, 13.753], [4.153, 0.492, 10.782], [9.55, 9.293, 9.854], [5.759, 1.071, 6.052], [3.595, 9.379, 7.649], [4.586, 8.559, 10.054], [6.053, 2.98, 10.636], [9.48, 6.137, 7.272], [3.767, 4.516, 10.447], [8.721, 3.647, 7.622], [3.735, 7.748, 5.64], [1.626, 8.931, 9.914], [0.486, 8.895, 6.015], [9.96, 2.608, 10.331], [8.055, 7.35, 11.218], [1.92, 6.02, 6.82], [4.563, 8.34, 8.453], [8.128, 2.542, 12.294], [1.916, 9.595, 5.57], [6.123, 5.492, 10.449], [0.292, 7.362, 5.446], [3.609, -0.06, 16.054], [6.546, 2.868, 12.166], [8.717, 0.44, 6.147], [3.476, 9.358, 6.021], [0.119, 4.393, 5.863], [10.071, 3.192, 6.857], [9.376, 3.372, 11.67], [9.642, 1.796, 6.145], [0.574, 0.648, 8.645], [2.486, 7.479, 11.992], [3.147, 1.92, 12.74], [6.196, 4.254, 12.997], [8.234, 5.179, 7.759], [5.71, 9.309, 12.254], [5.866, 0.78, 7.648], [6.881, 5.51, 22.898], [6.809, 6.855, 16.894], [5.132, 6.623, 22.606], [6.865, 6.489, 19.067], [6.88, 4.137, 24.37], [5.133, 3.885, 20.305], [1.634, 2.846, 23.998], [6.83, 5.24, 20.745], [3.383, 4.137, 24.368], [5.13, 7.732, 18.671], [8.632, 8.096, 23.993], [5.154, 9.096, 20.284], [1.635, 9.351, 22.411], [10.37, -0.013, 20.709], [8.632, 3.875, 20.274], [3.42, 2.652, 20.581], [3.381, 5.51, 22.895], [3.382, 9.387, 24.37], [10.382, 0.263, 22.894], [10.382, 4.139, 24.37], [3.382, 1.696, 24.424], [6.882, 6.946, 24.422], [1.574, 9.086, 20.27], [1.634, 4.101, 22.414], [8.767, 7.541, 16.448], [10.436, 5.23, 20.684], [10.549, 1.516, 16.946], [5.131, 0.061, 18.921], [1.625, 7.704, 18.744], [8.63, 4.101, 22.415], [8.632, 2.846, 23.997], [10.32, 7.947, 20.425], [10.382, 1.698, 24.422], [3.381, 6.946, 24.42], [5.132, 1.374, 22.607], [10.382, 6.949, 24.421], [7.308, -0.017, 14.952], [1.704, 5.174, 18.726], [8.551, 2.508, 18.72], [8.63, 9.351, 22.41], [6.896, 0.002, 20.764], [6.912, 7.968, 20.469], [5.071, 2.496, 18.742], [3.393, 8.024, 20.526], [8.632, 6.625, 22.606], [1.833, 2.495, 18.753], [5.114, 5.212, 18.772], [6.873, 1.31, 19.195], [3.377, 5.244, 20.721], [6.863, 2.721, 20.597], [10.339, 1.298, 19.02], [6.882, 0.26, 22.897], [3.534, 6.551, 16.92], [3.376, 0.028, 20.727], [10.381, 9.389, 24.363], [1.633, 8.096, 23.994], [5.132, 9.348, 22.412], [1.634, 1.378, 22.607], [8.651, 9.121, 20.245], [1.651, 3.874, 20.297], [5.133, 4.099, 22.412], [6.883, 1.696, 24.423], [6.883, 9.387, 24.368], [5.133, 8.094, 23.996], [10.403, 2.733, 20.439], [8.632, 1.377, 22.606], [3.382, 0.26, 22.898], [10.448, 6.449, 18.928], [1.632, 6.626, 22.605], [3.35, 6.603, 19.056], [10.381, 5.511, 22.898], [5.133, 2.845, 23.996], [6.958, 3.757, 15.527], [4.817, 6.783, 12.462], [0.362, 0.087, 15.78], [3.4, 3.891, 16.891], [1.679, 0.031, 18.857], [10.29, 0.851, 14.305], [5.071, 7.406, 16.287], [4.446, 9.192, 16.616], [3.459, 1.154, 17.11], [9.798, 9.207, 16.375], [1.514, 5.228, 11.128], [5.561, 8.109, 14.572], [5.027, 5.622, 15.005], [8.212, 7.783, 14.505], [9.3, 3.173, 15.205], [8.588, 0.05, 18.818], [7.146, 9.193, 13.817], [2.143, 9.941, 15.572], [3.379, 1.239, 19.168], [8.573, 5.287, 18.873], [8.614, 7.796, 18.539], [10.112, 6.246, 16.854]]}, "run_times": ["melt and quench of 2 cells with the learned potential PET-MAD, 64 runs (166 atoms): 2,887 to 5,037 s each on 4 vCPUs (AMD EPYC, Intel Xeon).", "r²SCAN relaxation, 128 runs (166 atoms): 111 to 1,310 s each on 16 vCPUs (AMD EPYC, Intel Xeon).", "HSE06 single point, 4 runs (166 atoms): 377 to 458 s each on 16 vCPUs (AMD EPYC)."]}